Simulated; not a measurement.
{"formula": "In2O3", "space_group": "Ia-3", "property": "point defect", "of": {"defect": "C on O's site"}, "method": {"name": "r²SCAN supercell at one k-point, searched from several starting structures in PBEsol, corrected for its size, and set against HSE06's band edges, with the energies of the states that are stable or nearly so from a larger supercell of 160 atoms", "program": "VASP 6.6.1, with our DFT code for the band edges and the permittivity, and pydefect 0.10.1 for the correction", "known_error": "Twenty-four acceptors' levels were 0.26 eV from measured ones on average, and mostly too deep; formation energies were 0.5 eV off for Schottky and Frenkel pairs, nearly all in halides, and a like calculation of neutral oxygen vacancies was 0.8 eV off; those tests had no larger supercell, with which 21 acceptors' error fell from 0.22 to 0.16 eV."}, "notes": ["The remaining notes are on the crystal's structure and ground state.", "The gap of an oxide of Zn, Cd, In or tetravalent Sn in r²SCAN is often half the real one."], "caution": "Some of these results are doubtful; see the notes after them.", "values": {"host_band_gap_eV": 2.6, "stable_charges": null, "transition_levels": [{"charges": "+4/+2", "above_valence_band_eV": 2.12, "below_conduction_band_eV": 0.48}, {"charges": "+2/+1", "above_valence_band_eV": 2.51, "below_conduction_band_eV": 0.08}, {"charges": "+1/0", "above_valence_band_eV": null, "below_conduction_band_eV": null}], "formation_energy_with_fermi_level_at_valence_band_top_eV": {"+4": -4.34, "+2": -0.1, "+1": 2.41, "0": null}, "formation_energy_with_fermi_level_in_mid_gap_eV": null, "growth_for_these_energies": {"favours_the_defect": "most", "chemical_potentials_from_elements_at_0_K_eV": {"C": 0.0, "O": -3.07}, "in_equilibrium_with": ["elemental C", "solid InO from Alexandria"]}, "unpaired_electrons": {"+4": 0, "+2": 2, "+1": 1}}, "structure": {"cell": {"a": 10.158}, "sites": [["In", "8a", 0, 0, 0], ["In", "24d", 0.2839, 0, 0.25], ["O", "48e", 0.0954, 0.1402, 0.6321]], "relaxed_in": "r²SCAN", "starting_structure": "a measured one from the Crystallography Open Database"}, "ground_state": {"method": "r²SCAN", "program": "our DFT code", "energy_above_hull_meV_per_atom": 0, "magnetic_order": "none"}, "notes_on_the_results": {"notes": ["Charges from +4 to −2 were calculated, in a supercell of 80 atoms whose images lie 10.2 Å apart. There, at one mean-value k-point, away from Γ, VASP relaxed 57 defect structures with PBEsol, and then, with r²SCAN, the best at each charge that the defect held. A relaxation stops, often at its first step in the second functional, once it is predicted to gain under 4 meV more in the first or 8 meV in the second, and that gain is counted. One that runs out of steps may have up to 50 meV left. The size correction (after Kumagai and Oba) uses a static permittivity of 10.5.", "Aligned by the mean electrostatic potential, HSE06's valence-band top lies 0.72 eV below r²SCAN's, and its conduction-band bottom 0.21 eV above r²SCAN's, whose gap is 1.66 eV with the supercell's settings. Unless it is said below, a deep level stays put while those edges move, so its depth changes by that edge's shift.", "With r²SCAN, VASP also relaxed the states that are stable or nearly so in a larger supercell, of 160 atoms whose images lie 14.4 Å apart, and corrected them likewise. That changed their energies by +0.09 eV at +4, +0.06 eV at +2, +0.11 eV at +1, +0.02 eV at 0 and −0.01 eV at −1. The results include those changes, while the structures and any other state's energy are the first cell's. Counting from the valence-band top, the first cell alone gave (+4/+2) unsettled at 2.14 eV; (+2/+1) at 2.46 eV; (+1/0) not settled.", "The level (+4/+2) is where those two charges cross, but the charge +3 may be stable between them, since the search for a trapped electron found only one that has at most a quarter of its orbital on any one atom, and whose depth this method can't give. Such a carrier can still be a small polaron that one atom shares with its neighbours. By r²SCAN or r²SCAN+rVV10, with the self-interaction taken out, most that we examined had over two thirds of their orbital on seven atoms. The charge of +2 may not be stable at all, since the state at a charge of +3 may lie lower. The level (+1/0) isn't given: a further electron may well be held like the one before it, but this method can't show how deeply. Whatever that state's energy, the charges +1 and −1 cross 2.54 eV above the valence-band top and 0.06 eV below the conduction-band bottom, so the donor level is at least that deep.", "At a charge of −1, with one unpaired electron and 51% of the atoms' spin on one C, it has 4 In at 2.12 to 2.34 Å, where O had 4 In at 2.14 to 2.23 Å. At a charge of +1, with one unpaired electron and 64% of the atoms' spin on one C and one O, it has 1 O at 1.41 Å and 3 In at 2.19 to 2.32 Å, where O had 4 In at 2.14 to 2.23 Å, and lies 0.9 Å off the site, and one O atom has moved 0.8 Å towards the defect's site. At a charge of +2, with two unpaired electrons and 66% of the atoms' spin on one C and one O, it has 1 O at 1.34 Å and 1 In at 2.22 Å, where O had 4 In at 2.14 to 2.23 Å, and lies 1.0 Å off the site, and one O atom has moved 0.8 Å towards the defect's site. At a charge of +4, it has 2 O at 1.31 Å, where O had 4 In at 2.14 to 2.23 Å, and lies 2.0 Å off the site.", "These further numbers aren't settled. A state at a charge of +3 isn't counted, since a carrier might trap itself more deeply. If it is counted, then by r²SCAN's own states, at +4, +3, +2, +1, 0, −1 and −2, the metastable (+4/+3) lies 0.27 eV below the conduction-band bottom, and (+1/0) lies 0.16 eV inside the conduction band. A carrier in a wide orbital is counted from its band edge there, and moves with it from r²SCAN to HSE06. The energy of an electron in a wide orbital depends on the cell. At its one k-point, the perfect crystal's lowest empty level lies 0.92 eV above the conduction-band bottom. At a charge of +3 the search for a trapped electron found one that is bound by 0.50 eV, but only 16% of it lies on its leading atom. The distortion that traps the electron costs 1.15 eV, so that its light would peak at 0.95 eV.", "Whether a charge more negative than 0 is stable isn't known, since that turns on an energy that this method can't give.", "These numbers aren't settled, and are only for information. The charges that came out stable are +4, +2, +1 and −1. With the Fermi level at the valence-band top, the formation energy came out at 4.98 eV or less at a charge of 0, 7.49 eV at −1 and 10.88 eV at −2. A bound isn't a run's energy, but that of the next charge with a weakly bound carrier added. Counted from the valence-band top, the runs put the level (+1/−1) at 2.54 eV. In mid-gap the formation energy came out at 0.85 eV.", "O₂ is taken as no richer than at 1000 K and 1 bar, and all else is at 0 K. With the Fermi level less than 1.09 eV above the valence-band top its energy is below zero, so it would form until it had pushed the Fermi level back.", "The size correction reaches 2.5 eV in the first supercell, so the energy at a charge of +4 is less sure. No charge more positive than +4 was calculated, though it may reach one, so a level may be missing, and the formation energy too high. Each charge's spin was chosen in PBEsol, at a k-point that splits degenerate levels, so a higher one may be the true one. At a charge of +4 it has moved so far that it is really an interstitial beside a vacancy. Only the nearest neighbours are listed, so longer bonds may be left out. HSE06 often makes so wide a gap too narrow, by a few tenths of an eV or, in the widest, by over 2 eV, so levels may lie further from one edge or both than is given, and one just inside the true gap may be missed. The edges' error also passes into the formation energies of charged states, and of those with a shallow or localised carrier."]}, "run_times": {"this_property": ["Our DFT code, r²SCAN single point (40 atoms, 3×3×3 k-mesh): 7 s on 4 vCPUs (AMD EPYC).", "Our DFT code, HSE06 single point with band energies (40 atoms, 3×3×3 k-mesh, bands at 4 k-points): 1.7 min on 32 vCPUs (AMD EPYC).", "Our DFT code, r²SCAN single point with band energies (40 atoms, 32 k-points, bands at 4 k-points): 18 s on 4 vCPUs (AMD EPYC).", "Our DFT code, r²SCAN DFPT Γ-point phonons, permittivity and Born charges with their ground state (40 atoms, 3×3×3 k-mesh, 3×3×3 k-mesh for the density and further k-points of its own for the field's response): 2.6 min on 16 vCPUs (AMD EPYC).", "pydefect, finite-size charge corrections, 58 runs: 2 to 4 s each on 4 vCPUs, summing to 2.3 min.", "Its runs, timed or not, include those on the perfect crystal, and any on an element, but not those behind its hull of competing phases."]}}